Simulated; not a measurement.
{"material": "amorphous Si₁O₁.₇₁N₀.₁₉ on monolayer WS₂", "family": "amorphous insulators on monolayer channels", "design": {"channel": "WS2", "host": "Si", "guest": null, "share": 0.2, "nitrogen": 0.1}, "what": "one periodic stack of amorphous Si₁O₁.₇₁N₀.₁₉ and monolayer WS₂, with two interfaces", "formula": "W12H8N8O80S24Si44", "method": "A stack is periodic, with one perfect trigonal prismatic sheet of 12 formula units between the two faces of a film of the insulator. The film was melted and quenched alone by the learned potential PET-MAD, with every mass set to 25 u, and four hydrogens on each face, which extra anions balance (two H₂O in an oxide). Restraints kept it within 21 Å, the anions apart, and each hydrogen on an anion near its face. That potential, with D3's dispersion, laid the sheet on the film and set the stack's height. Then r²SCAN+rVV10 relaxed its atoms for up to about eight steps at Γ, and r²SCAN at one other k-point lined up the sheet and the film's middle by the potentials at their atoms. The insulator's edges are medians over 6 cells of the glass alone, which PET-MAD quenched and r²SCAN relaxed. They are from PBE0 with 1/ε∞ of exact exchange, in one snapshot of PET-MAD's zero-point and 300 K vibrations. The sheet is cut from the 2H crystal, as r²SCAN+rVV10 relaxes that. Its edges are the free sheet's in HSE06, each moved as spin–orbit coupling moves r²SCAN's. The code is our DFT code, but for the crystal, the spin–orbit shifts and the glass's ε∞, which are VASP's.", "check_against_measurements": {"summary": "This method failed its check, against 20 barriers for holes by photoemission on MoS₂ and WS₂ of one or more layers. A change of insulator was 1.31 eV off (root mean square), where 0.5 was allowed and predicting no change gives 1.28. The values were 1.0 eV off, and the worst, one each of TiO₂ and ZnO, 2.5 eV. Three changes of channel on silica were 0.95 eV off, against 0.57. Six conduction edges by internal photoemission were from 0.4 eV too low to 1.4 eV too high. These figures are from before hydrogen was tethered to the anions in the melt. The channel's gap, which the barrier for electrons subtracts, is unchecked, as are the density, the permittivity and the bonds.", "properties": {}}, "caveats": ["The barriers rest on the dipoles of the film's faces, which the potential and the assumed amount of hydrogen set, and the standard errors leave that out. The potential feels no long-range field, and nothing keeps a film unpolarised. So a stack's barriers are for the film's middle, between faces whose own can differ by 2 eV. An insulator that is grown on a sheet may meet it quite differently, and its screening of the sheet's gap isn't included.", "A stack has a gap if r²SCAN gives it over 0.3 eV at its one k-point. The others are averaged in, and the mean is unsound if they are the majority.", "By our own rule, a cell is partly crystallised if its cations' strongest Bragg peak is over half a perfect crystal's. Glassy ones have 0.15 to 0.4 of it, and some lie between.", "The hybrid's gaps of these glasses can miss those of real films by about 2 eV either way. Silica's is 9.9 eV against a measured 8.9 (Afanas'ev and Stesmans, 2000).", "The quick quench leaves defects in some films, such as molecules of water, or silicon with under four anions."], "against_photoemission": "This very pair wasn't compared. In the check's SiO₂ on monolayer WS₂, the barrier for holes is 0.97 eV above one group's measured value. In the check's SiO₂ on multilayer WS₂, the insulator's conduction edge over the channel's valence edge is 0.59 eV above one group's measured value, and the barrier for holes is 0.85 eV above one group's measured value. Nitrogen moves the valence edge, and this design may miss by another amount.", "this_stack": {"electron_barrier_ev": 3.974, "hole_barrier_ev": 2.482, "r2scan_gap_at_one_k_point_ev": 1.41}, "mean_of_all_stacks": {"electron_barrier_ev": 2.929, "hole_barrier_ev": 3.527, "percent_with_a_gap": 87.5}, "partly_crystallised": false, "strongest_bragg_peak_of_the_cations": 0.318, "closest_pair_across_without_hydrogen": {"atoms": "S–O", "angstrom": 1.56}, "hydrogens_on_no_anion": 0, "oxygens_with_two_or_more_hydrogens": 0, "silicons_with_under_four_anions": 3, "quench_ps": 14.1, "structure_from_learned_potential": {"lattice_angstrom": [[10.97, 0.0, 0.0], [-5.485, 9.5, 0.0], [0.0, 0.0, 28.362]], "sites_fractional": [["W", 0.1495, 0.6619, 0.0649], ["S", 0.8165, 0.3266, 0.0103], ["S", 0.8164, 0.3305, 0.1204], ["W", 0.316, 0.9947, 0.0659], ["S", 0.983, 0.662, 0.0091], ["S", 0.9795, 0.6607, 0.1176], ["W", 0.1486, 0.1611, 0.0669], ["S", 0.8151, 0.8291, 0.0104], ["S", 0.817, 0.829, 0.1202], ["W", 0.3154, 0.4941, 0.0667], ["S", 0.9834, 0.162, 0.0113], ["S", 0.9833, 0.1631, 0.1217], ["W", 0.4824, 0.8299, 0.0666], ["S", 0.1502, 0.4937, 0.011], ["S", 0.1487, 0.4958, 0.1209], ["W", 0.4819, 0.3283, 0.0652], ["S", 0.1505, 0.9971, 0.0107], ["S", 0.148, 0.9932, 0.1209], ["W", 0.6492, 0.662, 0.0656], ["S", 0.3134, 0.3266, 0.0116], ["S", 0.3161, 0.3279, 0.1214], ["W", 0.8155, 0.9957, 0.0658], ["S", 0.4818, 0.6631, 0.0122], ["S", 0.4829, 0.6618, 0.1214], ["W", 0.6486, 0.1617, 0.0659], ["S", 0.3174, 0.829, 0.0105], ["S", 0.3135, 0.8272, 0.1208], ["W", 0.8145, 0.4941, 0.064], ["S", 0.4822, 0.1614, 0.0106], ["S", 0.4818, 0.1631, 0.1204], ["W", 0.9828, 0.8291, 0.0645], ["S", 0.6472, 0.4955, 0.0098], ["S", 0.6497, 0.495, 0.1199], ["W", 0.9827, 0.3279, 0.0663], ["S", 0.6487, 0.9952, 0.011], ["S", 0.6502, 0.9969, 0.1213], ["Si", 0.5119, 0.0287, 0.4311], ["O", 0.5056, 0.3328, 0.7803], ["O", 0.5983, 0.2824, 0.5334], ["Si", 0.7488, 0.533, 0.3887], ["O", 0.1158, 0.0605, 0.7341], ["Si", 0.1447, 0.4489, 0.7449], ["O", 0.1825, 0.3663, 0.4369], ["O", 0.8411, 0.6895, 0.3686], ["O", 0.4018, 0.1101, 0.8353], ["O", 0.2466, 0.7707, 0.7028], ["Si", 0.492, 0.3465, 0.6641], ["O", 0.9445, 0.3333, 0.4767], ["O", 0.8807, 0.0824, 0.5832], ["Si", 0.1633, 0.0326, 0.2863], ["Si", 0.8534, 0.7097, 0.7399], ["O", 0.2453, 0.8873, 0.8849], ["O", 0.3194, 0.101, 0.3121], ["O", 0.161, 0.6607, 0.2837], ["O", 0.7178, 0.2892, 0.7687], ["Si", 0.426, 0.4563, 0.8723], ["N", 0.7615, 0.7117, 0.6924], ["Si", 0.6552, 0.391, 0.7536], ["O", 0.6479, 0.8531, 0.5463], ["Si", 0.4446, 0.2328, 0.5596], ["O", 0.1587, 0.9075, 0.2526], ["Si", 0.9944, 0.8939, 0.4806], ["Si", 0.1424, 0.4219, 0.637], ["Si", 0.5496, 0.6994, 0.5215], ["Si", 0.0283, 0.9927, 0.7828], ["O", 0.402, 0.4966, 0.9248], ["Si", 0.6853, 0.4086, 0.5719], ["Si", 0.3139, 0.4193, 0.5569], ["O", 0.466, 0.5945, 0.8393], ["O", 0.9867, 0.1006, 0.8062], ["Si", 0.6387, 0.1182, 0.7522], ["O", 0.2608, 0.6156, 0.3545], ["Si", 0.0999, 0.2744, 0.2446], ["Si", 0.131, 0.5079, 0.316], ["O", 0.6782, 0.0959, 0.4469], ["N", 0.7084, 0.4938, 0.4426], ["O", 0.3573, 0.887, 0.3313], ["N", 0.4686, 0.0169, 0.21], ["O", 0.2761, 0.4586, 0.7745], ["Si", 0.8397, 0.2226, 0.4352], ["N", 0.1217, 0.5356, 0.605], ["Si", 0.2545, 0.7386, 0.7587], ["O", 0.8352, 0.9992, 0.6715], ["O", 0.8225, 0.3152, 0.3946], ["O", 0.1574, 0.9711, 0.4955], ["Si", 0.3545, 0.0214, 0.3536], ["Si", 0.793, 0.1119, 0.2892], ["O", 0.6543, 0.6779, 0.4873], ["Si", 0.0827, 0.7326, 0.2585], ["Si", 0.1841, 0.086, 0.6813], ["Si", 0.3836, 0.7761, 0.3619], ["Si", 0.257, 0.9577, 0.8335], ["O", 0.4634, 0.5675, 0.5573], ["O", 0.3439, 0.2135, 0.6806], ["O", 0.9862, 0.9335, 0.4263], ["O", 0.2803, 0.8207, 0.5091], ["O", 0.9193, 0.7259, 0.4854], ["O", 0.7418, 0.2218, 0.3045], ["O", 0.9114, 0.9459, 0.5149], ["O", 0.2271, 0.9743, 0.392], ["O", 0.5444, 0.6311, 0.7503], ["Si", 0.9495, 0.1195, 0.6357], ["O", 0.1527, 0.1614, 0.2632], ["Si", 0.4201, 0.6047, 0.7859], ["O", 0.1714, 0.5898, 0.4618], ["O", 0.0911, 0.1095, 0.6424], ["Si", 0.6752, 0.8743, 0.3137], ["N", 0.3022, 0.3, 0.8483], ["Si", 0.3177, 0.7374, 0.469], ["O", 0.9285, 0.1854, 0.2564], ["O", 0.5326, 0.7898, 0.3436], ["Si", 0.1193, 0.4265, 0.4759], ["Si", 0.0928, 0.2676, 0.3929], ["Si", 0.1169, 0.786, 0.6816], ["O", 0.3528, 0.0629, 0.5585], ["O", 0.8171, 0.8295, 0.603], ["N", 0.5367, 0.3332, 0.6083], ["O", 0.4304, 0.7018, 0.4908], ["O", 0.5865, 0.7617, 0.6611], ["O", 0.1276, 0.2985, 0.1897], ["O", 0.8883, 0.8399, 0.7756], ["O", 0.1842, 0.9457, 0.6651], ["O", 0.7444, 0.7775, 0.3021], ["N", 0.4059, 0.8431, 0.4204], ["O", 0.4809, 0.4866, 0.6724], ["O", 0.5407, 0.3983, 0.8692], ["Si", 0.7522, 0.605, 0.4873], ["Si", 0.0961, 0.0024, 0.3834], ["O", 0.1242, 0.5772, 0.7655], ["O", 0.9353, 0.1613, 0.4146], ["O", 0.0146, 0.6915, 0.6381], ["O", 0.089, 0.3589, 0.3507], ["O", 0.2527, 0.3864, 0.6105], ["Si", 0.8136, 0.3547, 0.3405], ["O", 0.8274, 0.4399, 0.6007], ["O", 0.9635, 0.4727, 0.3218], ["Si", 0.8139, 0.9273, 0.5594], ["O", 0.756, 0.0819, 0.773], ["O", 0.1632, 0.4288, 0.2705], ["O", 0.3946, 0.7357, 0.7755], ["O", 0.7677, 0.555, 0.7648], ["N", 0.0308, 0.9381, 0.3282], ["O", 0.5022, 0.1058, 0.3828], ["Si", 0.4354, 0.2718, 0.8316], ["O", 0.1599, 0.1702, 0.3803], ["O", 0.3466, 0.2953, 0.5405], ["O", 0.7977, 0.0251, 0.3363], ["O", 0.0629, 0.6758, 0.2041], ["O", 0.7116, 0.4245, 0.3458], ["Si", 0.303, 0.9773, 0.5085], ["O", 0.7368, 0.5501, 0.5421], ["O", 0.9279, 0.6945, 0.28], ["O", 0.9122, 0.271, 0.8417], ["O", 0.0091, 0.7414, 0.7254], ["Si", 0.9874, 0.551, 0.6123], ["O", 0.4312, 0.0642, 0.4721], ["O", 0.99, 0.2777, 0.6468], ["Si", 0.9121, 0.1907, 0.7937], ["O", 0.0031, 0.3017, 0.7523], ["O", 0.6211, 0.3665, 0.6979], ["O", 0.1931, 0.4191, 0.5245], ["Si", 0.8865, 0.776, 0.3184], ["O", 0.6638, 0.9607, 0.2668], ["O", 0.1263, 0.9814, 0.8228], ["O", 0.196, 0.475, 0.6909], ["Si", 0.5795, 0.6373, 0.6952], ["Si", 0.7596, 0.8349, 0.6553], ["O", 0.2535, 0.8576, 0.7912], ["H", 0.3669, 0.9825, 0.2191], ["H", 0.5253, 0.1165, 0.2227], ["H", 0.0818, 0.5991, 0.202], ["H", 0.5013, 0.9592, 0.2286], ["H", 0.206, 0.2673, 0.835], ["H", 0.4258, 0.5924, 0.9304], ["H", 0.1619, 0.7989, 0.891], ["H", 0.8697, 0.3288, 0.8382]]}, "structure_after_r2scan": {"lattice_angstrom": [[10.97, 0.0, 0.0], [-5.485, 9.5, 0.0], [0.0, 0.0, 28.362]], "sites_fractional": [["W", 0.1693, 0.7138, 0.0742], ["S", 0.8362, 0.3781, 0.0208], ["S", 0.836, 0.3821, 0.1314], ["W", 0.3372, 0.0461, 0.0753], ["S", 0.002, 0.714, 0.0184], ["S", 0.0027, 0.7181, 0.1279], ["W", 0.175, 0.2146, 0.0756], ["S", 0.8347, 0.8849, 0.0209], ["S", 0.8369, 0.8759, 0.1317], ["W", 0.3375, 0.5473, 0.0749], ["S", 0.0022, 0.2122, 0.023], ["S", 0.019, 0.2237, 0.131], ["W", 0.5034, 0.8808, 0.0767], ["S", 0.169, 0.5448, 0.0197], ["S", 0.1735, 0.5518, 0.1304], ["W", 0.5039, 0.3804, 0.0745], ["S", 0.1722, 0.0481, 0.0194], ["S", 0.1699, 0.0449, 0.1306], ["W", 0.6702, 0.7138, 0.0756], ["S", 0.336, 0.3796, 0.0196], ["S", 0.3416, 0.3825, 0.1303], ["W", 0.8367, 0.0468, 0.0794], ["S", 0.5044, 0.716, 0.0205], ["S", 0.5031, 0.7123, 0.1312], ["W", 0.6695, 0.2129, 0.0768], ["S", 0.3392, 0.8807, 0.0201], ["S", 0.333, 0.8777, 0.1305], ["W", 0.8363, 0.5473, 0.0746], ["S", 0.5049, 0.2121, 0.02], ["S", 0.5018, 0.2143, 0.1308], ["W", 0.0028, 0.8819, 0.0739], ["S", 0.6701, 0.5483, 0.0196], ["S", 0.6698, 0.5458, 0.1302], ["W", 0.005, 0.383, 0.0767], ["S", 0.673, 0.0471, 0.0223], ["S", 0.6665, 0.0463, 0.1332], ["Si", 0.5011, 0.0121, 0.4253], ["O", 0.5049, 0.3263, 0.7781], ["O", 0.6032, 0.2735, 0.5314], ["Si", 0.7373, 0.5174, 0.3887], ["O", 0.1094, 0.0531, 0.7288], ["Si", 0.1497, 0.4398, 0.7419], ["O", 0.1739, 0.3584, 0.4296], ["O", 0.8186, 0.6758, 0.3689], ["O", 0.4104, 0.1047, 0.8331], ["O", 0.2529, 0.7658, 0.7017], ["Si", 0.4904, 0.3385, 0.6611], ["O", 0.9378, 0.3145, 0.4723], ["O", 0.8762, 0.0711, 0.5801], ["Si", 0.1394, 0.002, 0.2817], ["Si", 0.856, 0.7022, 0.7376], ["O", 0.243, 0.888, 0.8831], ["O", 0.2972, 0.0729, 0.3056], ["O", 0.1475, 0.6387, 0.281], ["O", 0.7154, 0.2802, 0.7658], ["Si", 0.4469, 0.4561, 0.8721], ["N", 0.764, 0.7048, 0.69], ["Si", 0.6541, 0.3832, 0.7511], ["O", 0.6449, 0.8409, 0.5422], ["Si", 0.4478, 0.2233, 0.5561], ["O", 0.1277, 0.8731, 0.2481], ["Si", 0.9908, 0.8796, 0.4783], ["Si", 0.1457, 0.4117, 0.6336], ["Si", 0.5474, 0.6877, 0.5172], ["Si", 0.0303, 0.9868, 0.7788], ["O", 0.4461, 0.5089, 0.9253], ["Si", 0.6869, 0.3993, 0.5705], ["Si", 0.3122, 0.4056, 0.5526], ["O", 0.4736, 0.5871, 0.8373], ["O", 0.9869, 0.092, 0.8033], ["Si", 0.6395, 0.1109, 0.748], ["O", 0.2376, 0.5899, 0.3518], ["Si", 0.062, 0.2366, 0.2456], ["Si", 0.1144, 0.4846, 0.3112], ["O", 0.6682, 0.0785, 0.4404], ["N", 0.7041, 0.4733, 0.4424], ["O", 0.3419, 0.8631, 0.3263], ["N", 0.4636, 0.0368, 0.2177], ["O", 0.2784, 0.447, 0.7728], ["Si", 0.8313, 0.2053, 0.4309], ["N", 0.1231, 0.5235, 0.6012], ["Si", 0.2609, 0.7302, 0.7573], ["O", 0.8363, 0.9929, 0.669], ["O", 0.8162, 0.3007, 0.3906], ["O", 0.1546, 0.956, 0.4923], ["Si", 0.3386, 0.9979, 0.348], ["Si", 0.7576, 0.0827, 0.2895], ["O", 0.653, 0.6647, 0.4838], ["Si", 0.0546, 0.6982, 0.2573], ["Si", 0.1821, 0.0766, 0.677], ["Si", 0.3628, 0.751, 0.3587], ["Si", 0.2632, 0.954, 0.8306], ["O", 0.4585, 0.5566, 0.5528], ["O", 0.3406, 0.207, 0.6769], ["O", 0.98, 0.9218, 0.4243], ["O", 0.2843, 0.8116, 0.5066], ["O", 0.9169, 0.7114, 0.4819], ["O", 0.7147, 0.1995, 0.3025], ["O", 0.9097, 0.9315, 0.5133], ["O", 0.2126, 0.9519, 0.3865], ["O", 0.5461, 0.615, 0.748], ["Si", 0.9494, 0.1096, 0.6321], ["O", 0.1264, 0.1311, 0.2553], ["Si", 0.4239, 0.5924, 0.784], ["O", 0.1647, 0.5762, 0.4607], ["O", 0.0888, 0.0946, 0.6366], ["Si", 0.6495, 0.8454, 0.3115], ["N", 0.3154, 0.2977, 0.8512], ["Si", 0.313, 0.7232, 0.4662], ["O", 0.8964, 0.1507, 0.2572], ["O", 0.5067, 0.7543, 0.3399], ["Si", 0.1129, 0.4112, 0.472], ["Si", 0.0854, 0.2518, 0.3876], ["Si", 0.122, 0.7787, 0.6807], ["O", 0.3553, 0.0534, 0.5544], ["O", 0.8123, 0.8189, 0.6009], ["N", 0.5363, 0.3217, 0.6056], ["O", 0.4309, 0.6903, 0.4846], ["O", 0.5869, 0.7555, 0.6604], ["O", 0.0607, 0.253, 0.1843], ["O", 0.8908, 0.832, 0.7736], ["O", 0.1869, 0.937, 0.6629], ["O", 0.7274, 0.7579, 0.2985], ["N", 0.3908, 0.8255, 0.4157], ["O", 0.4831, 0.481, 0.6677], ["O", 0.5578, 0.3946, 0.8661], ["Si", 0.7498, 0.5908, 0.4857], ["Si", 0.085, 0.986, 0.3803], ["O", 0.1298, 0.5686, 0.7625], ["O", 0.9275, 0.1462, 0.4085], ["O", 0.0188, 0.6791, 0.6381], ["O", 0.0825, 0.3329, 0.3415], ["O", 0.2521, 0.3722, 0.6061], ["Si", 0.7962, 0.3357, 0.3374], ["O", 0.8293, 0.4321, 0.5993], ["O", 0.9457, 0.4423, 0.3153], ["Si", 0.8099, 0.9151, 0.557], ["O", 0.7577, 0.076, 0.7689], ["O", 0.1373, 0.4006, 0.2611], ["O", 0.3999, 0.7244, 0.7734], ["O", 0.7694, 0.5466, 0.7619], ["N", 0.0116, 0.92, 0.3253], ["O", 0.4879, 0.0857, 0.3763], ["Si", 0.4439, 0.2668, 0.8305], ["O", 0.1542, 0.1545, 0.3764], ["O", 0.3506, 0.2855, 0.536], ["O", 0.7633, 0.997, 0.3364], ["O", 0.0134, 0.6127, 0.2073], ["O", 0.7027, 0.4132, 0.3443], ["Si", 0.3023, 0.9666, 0.505], ["O", 0.7367, 0.5415, 0.541], ["O", 0.9071, 0.6662, 0.2827], ["O", 0.9121, 0.2617, 0.8381], ["O", 0.0137, 0.736, 0.7243], ["Si", 0.9904, 0.5397, 0.6114], ["O", 0.4247, 0.0526, 0.4663], ["O", 0.993, 0.2681, 0.6439], ["Si", 0.9136, 0.1828, 0.79], ["O", 0.0063, 0.2936, 0.7489], ["O", 0.618, 0.3583, 0.6955], ["O", 0.1892, 0.3983, 0.5189], ["Si", 0.8665, 0.7557, 0.3179], ["O", 0.6359, 0.9332, 0.2653], ["O", 0.1381, 0.9827, 0.8164], ["O", 0.2007, 0.4647, 0.6876], ["Si", 0.5814, 0.6287, 0.6927], ["Si", 0.7593, 0.8281, 0.6538], ["O", 0.2609, 0.8476, 0.791], ["H", 0.36, 0.9962, 0.2254], ["H", 0.5163, 0.1307, 0.2347], ["H", 0.0467, 0.5466, 0.2093], ["H", 0.4938, 0.9724, 0.2331], ["H", 0.2189, 0.2681, 0.8384], ["H", 0.4579, 0.6014, 0.929], ["H", 0.159, 0.8001, 0.8891], ["H", 0.8692, 0.3193, 0.8353]]}, "definitions": "The barrier for holes is the channel's valence edge less the insulator's, and that for electrons is the insulator's conduction edge less the channel's. By our own rule, the glass's valence edge passes over one filled level for every 20 anions, which in oxides usually puts it 0.2 to 0.7 eV under the highest, and with nitrogen can put it further. Its conduction edge passes over up to as many empty levels that are spread over fewer than ten atoms.", "run_times": ["r²SCAN and HSE06 on the channel in our DFT code, 2 runs (3 to 12 atoms): 22 to 28 s each on 16 vCPUs (AMD EPYC, Intel Xeon).", "melt, quench and vibrations of the glass with PET-MAD, 6 runs (119 atoms): 1,652 to 2,579 s each on 4 vCPUs (AMD EPYC).", "r²SCAN relaxation of the glass in our DFT code, 6 runs (119 atoms): 101 to 241 s each on 16 vCPUs (AMD EPYC, Intel Xeon).", "levels of the glass in our DFT code, once with HSE06 and twice with dielectric-dependent PBE0, 6 runs (119 atoms): 208 to 285 s each on 16 vCPUs (AMD EPYC).", "melt and quench of the film with PET-MAD, 16 runs (140 atoms): 854 to 2,602 s each on 4 vCPUs (AMD EPYC, Intel Xeon).", "relaxation of the sheet on the film with PET-MAD and D3, 16 runs (176 atoms): 297 to 1,273 s each on 4 vCPUs (AMD EPYC, Intel Xeon).", "r²SCAN+rVV10 relaxation of the stack in our DFT code, 16 runs (176 atoms): 55 to 198 s each on 16 vCPUs (AMD EPYC)."]}